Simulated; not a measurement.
{"formula": "Ba3OTe2", "space_group": "Pnma", "property": "band gap under pressure", "method": {"name": "r²SCAN+rVV10, from cells of slightly less and more volume with the shape and atoms relaxed, at 0 K", "program": "dft", "known_error": "In our tests of r²SCAN on nine mostly stiff crystals without moments, the gap's dE/d ln V was on average 1.0 eV from the measured one and its dE/dP 7 meV per GPa, though a soft crystal's error per GPa can be many times that."}, "notes": ["The slopes leave out spin–orbit coupling, which can change them.", "The remaining notes are on the crystal's structure and ground state.", "The gap in r²SCAN+rVV10 is typically 20 to 30% too narrow, by our tests.", "With spin–orbit coupling a gap in r²SCAN+rVV10 is usually too narrow, so it needn't be nearer the real one than the gap without."], "caution": "Some of these results are doubtful; see the notes after them.", "structure": {"cell": {"a": 9.733, "b": 4.755, "c": 18.842}, "sites": [["Ba", "4c", 0.0188, 0.25, 0.1045], ["Ba", "4c", 0.1441, 0.25, 0.573], ["Ba", "4c", 0.3225, 0.25, 0.7631], ["O", "4c", 0.3669, 0.25, 0.6333], ["Te", "4c", 0.249, 0.25, 0.9523], ["Te", "4c", 0.4201, 0.25, 0.2118]], "relaxed_in": "r²SCAN+rVV10", "starting_structure": "a calculated one from the Alexandria database"}, "values": {"gap_slope_with_pressure_meV_per_GPa": -28.2, "gap_slope_with_log_volume_eV": 0.89, "least_direct_gap_slope_with_log_volume_eV": 0.89, "hydrostatic_bulk_modulus_GPa": 31.7}, "ground_state": {"method": "r²SCAN+rVV10", "program": "dft", "energy_above_hull_meV_per_atom": 47, "band_gap_eV": 2.03, "band_gap_with_spin_orbit_eV": 1.88, "magnetic_order": "none"}, "notes_on_the_results": {"notes": ["With 2% less and more volume (steps of 0.02 in ln V), and the shape and atoms relaxed, the pressure changes by +0.67 and −0.60 GPa, which is a bulk modulus of 31.7 GPa. Each 1% of volume changes a by 0.43%, b by 0.23% and c by 0.34%.", "The r²SCAN+rVV10 gap changes by −19 meV when squeezed and by +17 meV when stretched, so dE/d ln V is 0.89 eV and dE/dP is −28.2 meV per GPa.", "The gap stays direct, so the least direct gap has nearly the same slope.", "A slope of under 1 eV in the volume is within the method's error, so even its sign is unsure.", "The remaining notes are on the crystal's structure and ground state.", "The ground state's band edges weren't searched for again with spin–orbit coupling, so its gap with that may be too wide."]}, "run_times": {"this_property": ["r²SCAN+rVV10 relaxation in a fixed cell, 6 runs (24 atoms, 40 k-points): from 17 s (1 step) to 85 s (5 steps) on 16 vCPUs, summing to 3.7 min.", "r²SCAN+rVV10 single point with band energies, 3 runs (24 atoms, 12 k-points, bands at 48 k-points): 32 to 48 s each on 16 vCPUs (Intel Xeon), summing to 2.1 min.", "Together these used 92 vCPU-minutes."]}}